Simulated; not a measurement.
{"formula": "BaCu2F8", "space_group": "C2", "property": "electronic permittivity and Born charges", "method": {"name": "HSE06 perturbation theory, with the ions held, on the structure from r²SCAN", "program": "dft", "known_error": "In our tests of HSE06 on 19 crystals without moments, the electronic permittivity was typically 2% from the measured one, and at worst 35% too low."}, "notes": ["The indices and the reflectance, at normal incidence, hold well below the gap and above the vibrations, and the polarisability is by Clausius and Mossotti's relation. A single permittivity is a mean over directions, and the single index and the reflectance follow from the mean electronic permittivity. The principal indices are listed lowest first, and the birefringence is their spread.", "Tensors have x along a and y in the plane of a and b, and a Born tensor is that of the atom at its site's listed position, with a row for each direction of the field. An element's sites are numbered in the structure's order.", "The structure's stability wasn't tested in HSE06.", "The remaining notes are on the crystal's structure and ground state.", "In our tests on oxides and fluorides of Cu or Ag that is beyond divalent, the gap in r²SCAN was typically 45 to 65% narrower than HSE06's, which may itself be too wide."], "caution": "Some of these results are doubtful; see the notes after them.", "values": {"electronic_permittivity": 2.55, "refractive_index": 1.6, "principal_refractive_indices": [1.534, 1.598, 1.653], "birefringence": 0.12, "reflectance_below_the_gap": 0.053, "electronic_polarisability_Å3_per_formula_unit": 13.4, "electronic_permittivity_tensor": [[2.65, 0, 0.09], [0, 2.35, 0], [0.09, 0, 2.63]], "born_charges_e": [{"site": "Ba", "mean": 2.79, "tensor": [[3.23, 0, 0.1], [0, 2.53, 0], [0.55, 0, 2.63]]}, {"site": "Cu", "mean": 2.22, "tensor": [[2.18, -0.1, -0.02], [0.15, 2.03, 0.23], [-0.07, -0.03, 2.44]]}, {"site": "F1", "mean": -0.85, "tensor": [[-1.51, 0.05, 0.14], [0.08, -0.52, 0.14], [0.06, 0.2, -0.52]]}, {"site": "F2", "mean": -0.93, "tensor": [[-1.32, -0.39, -0.28], [-0.3, -0.96, -0.21], [-0.24, -0.25, -0.5]]}, {"site": "F3", "mean": -0.95, "tensor": [[-0.4, 0.06, 0], [0.01, -0.84, -0.52], [-0.08, -0.4, -1.6]]}, {"site": "F4", "mean": -0.88, "tensor": [[-0.55, 0.13, 0.11], [0.2, -0.97, 0.54], [0.06, 0.46, -1.13]]}]}, "structure": {"cell": {"a": 12.422, "b": 5.166, "c": 5.544, "beta": 112.14}, "sites": [["Ba", "2a", 0, 0, 0], ["Cu", "4c", 0.2479, 0.0694, 0.7447], ["F", "4c", 0.1072, 0.1801, 0.6924], ["F", "4c", 0.1096, 0.4564, 0.1944], ["F", "4c", 0.1922, 0.9054, 0.4419], ["F", "4c", 0.1947, 0.7482, 0.9613]], "relaxed_in": "r²SCAN", "starting_structure": "a calculated one from the Alexandria database"}, "ground_state": {"method": "r²SCAN", "program": "dft", "energy_above_hull_meV_per_atom": 64, "magnetic_order": "none"}, "notes_on_the_results": {"notes": ["Where the gap without exact exchange is narrow or closed, as it is here, HSE06's electronic permittivity can be far off."]}, "run_times": {"this_property": ["HSE06 single point (11 atoms, 48 k-points): 18 s on 16 vCPUs (AMD EPYC).", "HSE06 DFPT permittivity and Born charges with their ground state (11 atoms, 48 k-points, further k-points of its own for the field's response): 77 s on 16 vCPUs (AMD EPYC).", "Together these used 25 vCPU-minutes."]}}